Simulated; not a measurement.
{"formula": "Bi3(TeO6)(BO3)", "space_group": "P6_3", "property": "point defect", "of": {"defect": "Sb on Te's site"}, "method": {"name": "HSE06 supercell at one k-point, with the atoms held where r²SCAN left them after a search in PBEsol, and corrected for its size", "program": "VASP 6.6.1, with our DFT code for the band gap and the permittivities, and pydefect 0.10.1 for the correction", "known_error": "Only two deep acceptors' levels were checked, which were 0.06 and 0.13 eV deeper than measured."}, "notes": ["Charges from +3 to −1 were calculated, in a supercell of 84 atoms whose images lie 10.6 Å apart. There, at one mean-value k-point, away from Γ, VASP relaxed 18 defect structures with PBEsol, and then, with r²SCAN, the best at each charge that the defect held. A relaxation stops, often at its first step in the second functional, once it is predicted to gain under 4 meV more in the first or 8 meV in the second, and that gain is counted. One that runs out of steps may have up to 50 meV left. The size correction (after Kumagai and Oba) uses a static permittivity of 18 to 44 by axis.", "This Sb has no valence electron left to give once the defect's charge is −1, so at +1 and +3 the further holes are on the host's atoms. Only the nearest neighbours are listed, so longer bonds may be left out.", "In such a compound of Bi, HSE06's gap may be too wide as well as too narrow, and the levels' depths err with it.", "The remaining notes are on the crystal's structure and ground state.", "With spin–orbit coupling a gap in r²SCAN is usually too narrow, so it needn't be nearer the real one than the gap without."], "caution": "Some of these results are doubtful; see the notes after them.", "values": {"host_band_gap_eV": 4.03, "stable_charges": null, "transition_levels": [{"charges": "+3/+1", "above_valence_band_eV": null, "below_conduction_band_eV": null}, {"charges": "+1/-1", "above_valence_band_eV": null, "below_conduction_band_eV": null}]}, "structure": {"cell": {"a": 8.798, "c": 5.87}, "sites": [["Bi", "6c", 0.0491, 0.3466, 0], ["B", "2a", 0, 0, 0.1851], ["Te", "2b", "1/3", "2/3", 0.5275], ["O", "6c", 0.079, 0.1799, 0.6798], ["O", "6c", 0.1249, 0.5842, 0.7161], ["O", "6c", 0.2141, 0.7538, 0.3395]], "relaxed_in": "r²SCAN", "starting_structure": "a measured one from the Crystallography Open Database"}, "ground_state": {"method": "r²SCAN", "program": "our DFT code", "energy_above_hull_meV_per_atom": 0, "magnetic_order": "none"}, "notes_on_the_results": {"notes": ["VASP then ran HSE06 on four of the defect's structures and on the perfect cell, with the atoms held. Those are the states that were stable in r²SCAN or might become so, and the hybrid hasn't tested any other charge. The valence-band top is the perfect cell's highest level, moved by r²SCAN's step from its k-point to the true top, and the gap of 4.0 eV is HSE06's by our DFT code. These values leave out spin–orbit coupling, which narrows the ground state's gap by 0.45 eV.", "As the Fermi level rises through the gap, the defect's charge seems to go from +3 to +1, then −1. (+3/+1) isn't settled, and came out 0.18 eV above the valence-band top and 3.85 eV below the conduction-band bottom. It takes more than one electron at once (negative U), and there the charge +2 lies 0.20 eV higher. (+1/−1) isn't settled: at a charge of 0, the search for a trapped hole found only one that has at most a quarter of its orbital on any one atom, and whose depth this method can't give. Such a carrier can still be a small polaron that one atom shares with its neighbours. By r²SCAN or r²SCAN+rVV10, with the self-interaction taken out, most that we examined had over two thirds of their orbital on seven atoms. Whatever that state's energy, the charges +1 and −1 cross 0.22 eV above the valence-band top and 3.81 eV below the conduction-band bottom, so the acceptor level is at least that deep. The charge of +1 may not be stable at all, since the state at a charge of 0 may lie lower.", "Counting from the valence-band top, the study from r²SCAN's energies, in the same gap, has (+3/−1) unsettled at 0.22 eV. Not all of that study's levels are settled.", "At a charge of −1, it has 6 O at 1.99 to 2.01 Å, where Te had 6 O at 1.94 Å. At a charge of +1, it has 6 O at 1.92 to 2.15 Å, where Te had 6 O at 1.94 Å, and lies 0.3 Å off the site, and one O atom has moved 1.1 Å off its site, and two O have formed a bond of 1.52 Å. At a charge of +3, it has 5 O at 1.90 to 2.07 Å, where Te had 6 O at 1.94 Å (of which 1 O is now 2.60 Å away), and one O atom has moved 1.6 Å off its site, and two O have formed a bond of 1.44 Å.", "At a charge of +3, HSE06 leaves a force of 0.8 eV/Å, net of any in the perfect cell, on an atom, so that state might gain up to some tenths of an eV by relaxing.", "That near the valence-band top, and at so high a charge, (+3/+1) may not lie in the gap at all, given the error of the correction for the cell's size.", "The remaining notes are on the crystal's structure and ground state.", "Without spin–orbit coupling, a wide gap in r²SCAN of an oxide of Bi is typically within about 10% of the measured edge of absorption."]}, "run_times": {"this_property": ["Our DFT code, HSE06 single point with band energies (28 atoms, 36 k-points, bands at 4 k-points): 3.6 min on 16 vCPUs (AMD EPYC).", "Our DFT code, r²SCAN single point with band energies (28 atoms, 80 k-points, bands at 4 k-points): 34 s on 4 vCPUs (AMD EPYC).", "Our DFT code, r²SCAN DFPT Γ-point phonons, permittivity and Born charges with their ground state (28 atoms, 36 k-points, further k-points of its own for the field's response): 1.8 min on 16 vCPUs (AMD EPYC).", "pydefect, finite-size charge corrections, 29 runs: 2 to 6 s each on 4 vCPUs (AMD EPYC), summing to 88 s.", "Its runs, timed or not, include those on the perfect crystal, and the semilocal search for the defect's structures."]}}